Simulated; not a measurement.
{"formula": "Zr2Fe5B4", "space_group": "Fmmm", "property": "Bader charges", "method": {"name": "r²SCAN, with Bader's analysis of the density", "program": "our DFT code", "known_error": "In our tests on over 100 crystals, our DFT code's and VASP's mean charges of an element differed by 0.01 e in the median, and by about 0.3 e at most, in perchlorates, where our DFT code's match a calculation with all the electrons."}, "notes": ["Sites are numbered by element in the order of the structure's list, and are given only where an element's atoms differ by 0.05 e or more.", "A Bader charge is not an oxidation state: in a salt it's usually smaller, and in an alloy it also counts how the atoms share the space.", "Our own script averages the atoms' charges, and gives any maximum of the density on a bond between two like atoms of a non-metal or metalloid to those atoms.", "Electrons between the atoms, as in an electride, count as an atom's unless the density has a maximum there.", "The remaining notes are on the crystal's structure and ground state.", "r²SCAN puts the magnetic metals Cr, Fe and Co too low in energy beside many of their compounds, so one that has been made can seem unstable, most of all where that element is among its competing phases.", "r²SCAN can give a metal moments that are too large, or that the real one lacks, and can choose the wrong order."], "values": {"mean_charges_e": {"Zr": 1.67, "Fe": -0.01, "B": -0.82}, "charges_of_unlike_sites_e": {"Fe1": -0.21, "Fe2": 0.22, "Fe3": -0.15}, "mean_basin_volumes_Å3": {"Zr": 13.2, "Fe": 11.3, "B": 9.6}}, "structure": {"cell": {"a": 4.877, "b": 9.182, "c": 10.817}, "sites": [["Zr", "8i", 0, 0, 0.3502], ["Fe", "4a", 0, 0, 0], ["Fe", "8e", 0.25, 0.25, 0], ["Fe", "8f", 0.25, 0.25, 0.25], ["B", "16m", 0, 0.1406, 0.1416]], "relaxed_in": "r²SCAN", "starting_structure": "a calculated one from the Alexandria database"}, "ground_state": {"method": "r²SCAN", "program": "our DFT code", "energy_above_hull_meV_per_atom": 248, "magnetic_order": "ferrimagnetic"}, "run_times": {"this_property": ["Our DFT code, r²SCAN single point with Bader charges (11 atoms, 720 k-points, spin-polarised): 57 s on 16 vCPUs (Intel Xeon)."]}}